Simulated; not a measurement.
{"formula": "KHF2", "space_group": "I4/mcm", "property": "the optical frequencies, with the atoms that move in each", "method": {"name": "lattice dynamics at Γ, starting from the crystal as relaxed in r²SCAN", "program": "our DFT code", "run_in": "r²SCAN", "as_run": ["Our DFT code calculated the vibrations at Γ by perturbation theory in r²SCAN, for the relaxed crystal."], "in_general": "The harmonic frequencies at the zone centre of the primitive cell are calculated in the ground state's own method and magnetic order, for a metal or an insulator. They leave out the longitudinal shift, anharmonicity and the rest of the zone, so they can't show that a crystal is stable. Against 15 or more crystals' measurements, r²SCAN's and HSE06's highest frequency was typically 2 or 3% off, more if soft. Our DFT code gives the force constants, or VASP the forces on displaced atoms, from which our own scripts take them. The scripts impose the crystal's symmetry and the acoustic sum rule, and find the modes."}, "notes": ["Our DFT code calculated the vibrations at Γ by perturbation theory in r²SCAN, for the relaxed crystal."], "values": {"lowest_optical_vibration_at_Γ_in_cm⁻¹": 100, "highest_vibration_at_Γ_without_the_longitudinal_shift_in_cm⁻¹": 1365}, "structure": {"cell": {"a": 5.613, "c": 6.732}, "sites": [["K", "4a", 0, 0, 0.25], ["H", "4d", 0, 0.5, 0], ["F", "8h", 0.1434, 0.6434, 0]], "relaxed_in": "r²SCAN", "starting_structure": "a measured one from the Crystallography Open Database"}, "notes_on_the_results": {"notes": ["Optical vibrations at Γ in cm⁻¹, each with the element that has the largest share of its kinetic energy: 100 (×2, 53% K), 120 (97% F), 137 (×2, 68% F), 149 (65% K), 155 (×2, 53% F), 156 (100% F), 164 (50% K), 188 (×2, 79% F), 210 (65% F), 639 (100% F), 648 (100% F), 1213 (×2, 98% H), 1237 (98% H), 1288 (97% H), 1365 (×2, 98% H). In a polar crystal these are the transverse frequencies.", "Each element's frequency in cm⁻¹, if one of its atoms moved in every primitive cell, all in step, with the other atoms held, as a root mean square over sites and directions: K 131, H 1267 and F 325. The root mean square of all the frequencies at Γ, with the three acoustic ones as zero, is 677 cm⁻¹."]}, "run_times": {"this_calculation": ["Our DFT code, r²SCAN DFPT Γ-point phonons with their ground state (8 atoms, 5×5×5 k-mesh): 16 s on 16 vCPUs (AMD EPYC)."]}}